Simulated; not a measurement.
{"formula": "VCrRh6", "space_group": "P4/mmm", "property": "Bader charges", "method": {"name": "r²SCAN, with Bader's analysis of the density", "program": "our DFT code", "known_error": "In our tests on over 100 crystals, our DFT code's and VASP's mean charges of an element differed by 0.01 e in the median, and by about 0.3 e at most, in perchlorates, where our DFT code's match a calculation with all the electrons."}, "notes": ["A Bader charge is not an oxidation state: in a salt it's usually smaller, and in an alloy it also counts how the atoms share the space.", "Our own script averages the atoms' charges, and gives any maximum of the density on a bond between two like atoms of a non-metal or metalloid to those atoms.", "Electrons between the atoms, as in an electride, count as an atom's unless the density has a maximum there.", "The remaining notes are on the crystal's structure and ground state.", "r²SCAN puts the magnetic metals Cr, Fe and Co too low in energy beside many of their compounds, so one that has been made can seem unstable, most of all where that element is among its competing phases.", "A non-collinear magnetic order, of which none was calculated, may be lower.", "r²SCAN can give a metal moments that are too large, or that the real one lacks, and can choose the wrong order."], "caution": "The crystal's structure or ground state is in some doubt; see the notes after the results.", "values": {"mean_charges_e": {"V": 1.29, "Cr": 1.02, "Rh": -0.39}, "mean_basin_volumes_Å3": {"V": 9.1, "Cr": 9.6, "Rh": 14.9}}, "structure": {"cell": {"a": 5.352, "c": 3.777}, "sites": [["V", "1a", 0, 0, 0], ["Cr", "1c", 0.5, 0.5, 0], ["Rh", "2f", 0, 0.5, 0], ["Rh", "4k", 0.2486, 0.2486, 0.5]], "relaxed_in": "r²SCAN", "starting_structure": "a calculated one from the Alexandria database"}, "ground_state": {"method": "r²SCAN", "program": "our DFT code", "energy_above_hull_meV_per_atom": 20, "magnetic_order": "antiferromagnetic", "kind_of_order_is_decided_in_this_method": false}, "notes_on_the_results": {"notes": ["The remaining notes are on the crystal's structure and ground state.", "The magnetic order is undecided, since the lowest states are too close to rank with confidence."]}, "run_times": {"this_property": ["Our DFT code, r²SCAN single point with Bader charges (16 atoms, 392 k-points, spin-polarised): 32 s on 16 vCPUs (AMD EPYC)."]}}